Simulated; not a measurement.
{"formula": "Ba2RuO5", "space_group": "I4mm", "property": "elastic stiffness", "method": {"name": "r²SCAN, from the stresses under strains of about 1% with the atoms relaxed, at 0 K", "program": "dft", "known_error": "In our tests of r²SCAN on semiconductors and insulators without moments, the bulk modulus was typically 6% from the measured one (167 crystals), and the shear modulus 4%, mostly too high (57)."}, "notes": ["The constants are the independent ones, in Voigt's notation, with x along a and y in the plane of a and b.", "The first three moduli are a polycrystal's, as Hill's means of Reuss's and Voigt's bounds, and they give the sound speeds and the Debye temperature. The hydrostatic bulk modulus is a single crystal's, in the limit of zero pressure. The minimum conductivity is Cahill's estimate of what vibrations alone would carry in the same solid fully disordered, at high temperature, and isn't the crystal's.", "An elastically stable crystal can still have unstable vibrations."], "values": {"bulk_modulus_GPa": 54.8, "shear_modulus_GPa": 22.2, "young_modulus_GPa": 58.8, "poisson_ratio": 0.32, "elastically_stable": true, "elastic_constants_GPa": {"C11": 107, "C12": 46.0, "C13": 31.7, "C33": 73.4, "C44": 17.2, "C66": 21.3}, "density_g_per_cm3": 5.43, "hydrostatic_bulk_modulus_GPa": 53.4, "bulk_modulus_bounds_GPa": [53.4, 56.2], "shear_modulus_bounds_GPa": [21.5, 23.0], "universal_anisotropy_index": 0.41, "bulk_over_shear_modulus": 2.46, "young_moduli_along_x_y_z_GPa": [82.0, 82.0, 60.3], "linear_compressibilities_along_x_y_z_per_TPa": [4.53, 4.53, 9.71], "longitudinal_sound_speed_km_per_s": 3.94, "transverse_sound_speed_km_per_s": 2.02, "mean_sound_speed_km_per_s": 2.27, "debye_temperature_K": 260, "minimum_lattice_thermal_conductivity_W_per_m_K": 0.66}, "structure": {"cell": {"a": 6.156, "c": 7.36}, "sites": [["Ba", "4b", 0, 0.5, 0], ["Ru", "2a", 0, 0, 0.2005], ["O", "2a", 0, 0, 0.9704], ["O", "8c", 0.2062, 0.2062, 0.2802]], "relaxed_in": "r²SCAN", "starting_structure": "a calculated one from the Alexandria database"}, "ground_state": {"method": "r²SCAN", "program": "dft", "energy_above_hull_meV_per_atom": 106, "magnetic_order": "none"}, "notes_on_the_results": {"notes": ["The remaining notes are on the crystal's structure and ground state.", "Another structure of this formula, one from OQMD in space group P4/mmm, lies 34 meV per atom below the crystal.", "At its size, the gap in r²SCAN is typically 20 to 40% too narrow, by our tests, and can be under half the real one."]}, "run_times": {"this_property": ["r²SCAN relaxation in a fixed cell for the elastic constants, 5 runs (8 atoms, 384 k-points): from 6 s (2 steps) to 29 s (6 steps) on 16 vCPUs (AMD EPYC), summing to 1.7 min."]}}